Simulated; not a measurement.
{"formula": "Sc2MgSi2", "space_group": "P4/mbm", "property": "band gap", "method": {"name": "HSE06, without phonons or spin–orbit coupling", "program": "dft", "known_error": "In our tests HSE06 closed several narrow gaps, of up to 0.3 eV, and an optical one of 0.75 eV. A zero can also be false where the real crystal has a lower symmetry."}, "structure": {"cell": {"a": 6.882, "c": 3.935}, "sites": [["Sc", "4g", 0.1772, 0.6772, 0], ["Mg", "2b", 0, 0, 0.5], ["Si", "4h", 0.3795, 0.8795, 0.5]], "relaxed_in": "r²SCAN", "starting_structure": "a calculated one, made by putting other elements into a structure from the Materials Project or the Crystallography Open Database and relaxing it with the learned potential PET-OMat"}, "values": {"band_gap_eV": 0.0}, "ground_state": {"method": "r²SCAN", "program": "dft", "energy_above_hull_meV_per_atom": 0, "band_gap_eV": 0.0, "magnetic_order": "none"}, "run_times": {"this_property": ["HSE06 single point with band energies (10 atoms, 108 k-points, bands at 8 k-points): 69 s on 16 vCPUs (AMD EPYC)."]}}